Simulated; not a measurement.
{"formula": "SrCN2", "space_group": "R-3m", "property": "point defect", "of": {"defect": "N vacancy"}, "method": {"name": "r²SCAN supercell at one k-point, searched from several starting structures in PBEsol, corrected for its size, and set against HSE06's band edges", "program": "VASP 6.6.1, with our DFT code for the band edges and the permittivity, and pydefect 0.10.1 for the correction", "known_error": "Seven anion vacancies' levels were 0.6 eV from measured ones on average; formation energies were 0.5 eV off for Schottky and Frenkel pairs, nearly all in halides, and a like calculation of neutral oxygen vacancies was 0.8 eV off."}, "notes": ["Charges from +3 to −1 were calculated, in a supercell of 48 atoms whose images lie 9.7 Å apart. There, at one mean-value k-point, away from Γ, VASP relaxed nine defect structures with PBEsol, and then, with r²SCAN, the best at each charge that the defect held. A relaxation stops, often at its first step in the second functional, once it is predicted to gain under 4 meV more in the first or 8 meV in the second, and that gain is counted. One that runs out of steps may have up to 50 meV left. The size correction (after Kumagai and Oba) uses a static permittivity of 6.2 to 9.5 by axis.", "The remaining notes are on the crystal's structure and ground state.", "The gap in r²SCAN is typically 20 to 30% too narrow, by our tests."], "caution": "Some of these results are doubtful; see the notes after them.", "values": {"host_band_gap_eV": 4.38, "stable_charges": [1, 0, -1], "transition_levels": [{"charges": "+1/0", "above_valence_band_eV": 3.57, "below_conduction_band_eV": 0.81}, {"charges": "0/-1", "above_valence_band_eV": 4.26, "below_conduction_band_eV": 0.12}], "formation_energy_with_fermi_level_at_valence_band_top_eV": {"+1": -1.97, "0": 1.6, "-1": 5.86}, "formation_energy_with_fermi_level_in_mid_gap_eV": 0.22, "growth_for_these_energies": {"favours_the_defect": "most", "chemical_potentials_from_elements_at_0_K_eV": {"N": -1.8}, "in_equilibrium_with": ["solid Sr₂C₃ from our own calculations", "solid Sr₂N from the Materials Project"]}, "opposite_growth": {"chemical_potentials_from_elements_at_0_K_eV": {"N": -1.03}, "in_equilibrium_with": ["N₂ gas at 1000 K and 1 bar"], "adds_to_formation_energy_eV": 0.77}, "unpaired_electrons": {"+1": 0, "0": 1, "-1": 2}, "capture_of_a_carrier": {"charge_before": 0, "captures": "hole", "zero_phonon_line_eV": 3.57, "relaxation_energy_eV": 1.14, "mean_phonon_energy_meV": 112, "huang_rhys_factor": null, "classical_barrier_to_nonradiative_capture_eV": 1.3, "emission_peak_if_radiative_eV": 2.43, "emission_width_at_300_K_eV": 0.85}}, "structure": {"cell": {"a": 3.973, "c": 15.095}, "sites": [["Sr", "3a", 0, 0, 0], ["C", "3b", 0, 0, 0.5], ["N", "6c", 0, 0, 0.4185]], "relaxed_in": "r²SCAN", "starting_structure": "a measured one from the Crystallography Open Database"}, "ground_state": {"method": "r²SCAN", "program": "our DFT code", "energy_above_hull_meV_per_atom": 0, "magnetic_order": "none"}, "notes_on_the_results": {"notes": ["Aligned by the mean electrostatic potential, HSE06's valence-band top lies 0.50 eV below r²SCAN's, and its conduction-band bottom 0.33 eV above r²SCAN's, whose gap is 3.55 eV with the supercell's settings. Unless it is said below, a deep level stays put while those edges move, so its depth changes by that edge's shift.", "At a charge of +1, its nearest C (at first 1.23 Å away) moves about 0.4 Å inwards. At a charge of 0, with one unpaired electron and 65% of the atoms' spin on one N and one C, its nearest C (at first 1.23 Å away) moves about 0.2 Å inwards. At a charge of −1, with two unpaired electrons and 61% of the atoms' spin on one N and one C, its nearest C (at first 1.23 Å away) moves about 0.15 Å inwards.", "At a charge of 0 the defect can capture a hole from the valence-band top, which frees 3.57 eV. The atoms then move, by 4.7 amu^½ Å in mass-weighted distance, and give 1.14 eV to phonons, so the emission peaks at 2.43 eV. Of that relaxation, 0.45 eV is the correction for the cell's size, mostly for the ions' polarisation beyond it. The motion and its forces are only those within the cell. By the forces that set off that motion, the phonons' mean energy is 112 meV, and so the Huang–Rhys factor is 10. That makes the band 0.84 eV wide at half its height in the cold, and 0.85 eV at 300 K. The two states' parabolas cross 1.3 eV up, which is the classical barrier to capture without light. Any error in HSE06's gap passes into these energies. Stiff modes rule the phonons' mean energy, and far softer ones the atoms' motion, so that Huang–Rhys factor can't be trusted. The hole is taken from its band's edge, though by this method it first traps itself in this crystal, by 0.33 eV, which would lower the zero-phonon line by as much. In our tests in GaN, this method's emission peaks were 0.15 to 0.9 eV too low.", "N₂ is taken as no richer than at 1000 K and 1 bar, and all else is at 0 K. With the Fermi level less than 1.97 eV above the valence-band top its energy is below zero, so it would form until it had pushed the Fermi level back.", "The level (0/−1) lies inside r²SCAN's own conduction band, and would leave the gap if it moved with that edge to HSE06's. Each charge's spin was chosen in PBEsol, at a k-point that splits degenerate levels, so a higher one may be the true one. HSE06 often makes so wide a gap too narrow, by a few tenths of an eV or, in the widest, by over 2 eV, so levels may lie further from one edge or both than is given, and one just inside the true gap may be missed. The edges' error also passes into the formation energies of charged states, and of those with a shallow or localised carrier.", "Another form of this crystal is 1 meV per atom lower, so this one may be unstable to a distortion that this supercell can't hold."]}, "run_times": {"this_property": ["Our DFT code, r²SCAN single point (4 atoms, 196 k-points): 4 s on 4 vCPUs (AMD EPYC).", "Our DFT code, HSE06 single point with band energies (4 atoms, 108 k-points, bands at 2 k-points): 7 s on 16 vCPUs (AMD EPYC).", "Our DFT code, r²SCAN single point with band energies (4 atoms, 320 k-points, bands at 4 k-points): 6 s on 4 vCPUs (AMD EPYC).", "Our DFT code, r²SCAN DFPT Γ-point phonons, permittivity and Born charges with their ground state (4 atoms, 196 k-points, further k-points of its own for the field's response): 16 s on 4 vCPUs (AMD EPYC).", "pydefect, finite-size charge corrections, 10 runs: 2 s each on 4 vCPUs, summing to 20 s.", "Its runs, timed or not, include those on the perfect crystal, and any on an element, but not those behind its hull of competing phases."]}}